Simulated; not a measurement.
{"formula": "NaPd4P2", "space_group": "Cmmm", "property": "electric field gradients and quadrupole couplings", "method": {"name": "r²SCAN", "program": "our DFT code", "known_error": "In our tests on 74 crystals, 83 quadrupole couplings of various elements lay typically 10% from the measured ones, and within 25% four times in five, though small ones can be far off."}, "notes": ["The gradients are for atoms at rest. Vzz is the tensor's principal value of largest size. A coupling is the size of eQVzz/h, for the isotope's tabulated quadrupole moment Q (Stone, IAEA, INDC(NDS)-0833, 2021). A site's number counts its element's sites in the structure's order."], "caution": "Some of these results are doubtful; see the notes after them.", "structure": {"cell": {"a": 4.133, "b": 12.882, "c": 4.125}, "sites": [["Na", "2a", 0, 0, 0], ["Pd", "4i", 0, 0.33, 0], ["Pd", "4j", 0, 0.1737, 0.5], ["P", "4j", 0, 0.4135, 0.5]], "relaxed_in": "r²SCAN", "starting_structure": "a calculated one from the Open Quantum Materials Database"}, "values": {"sites": {"Na": {"Vzz_1e21_V_per_m2": -0.79, "asymmetry": 0.22, "Vzz_axis": "along b", "isotope": "23Na", "quadrupole_coupling_size_MHz": 1.98, "highest_NQR_line_MHz": 0.995}, "Pd1": {"Vzz_1e21_V_per_m2": null}, "Pd2": {"Vzz_1e21_V_per_m2": null}, "P": {"Vzz_1e21_V_per_m2": 3.82, "asymmetry": 0.17}}}, "ground_state": {"method": "r²SCAN", "program": "our DFT code", "energy_above_hull_meV_per_atom": 0, "magnetic_order": "none"}, "notes_on_the_results": {"notes": ["In 10²¹ V/m², Vzz comes out as +2.3 (asymmetry 0.85) at Pd1 and +3.11 (asymmetry 0.72) at Pd2. That isn't given as a value, since it's what is left of large parts that cancel, on which our codes have disagreed.", "At P, a coarser mesh of k-points may change the gradient by up to a quarter, or by 0.04 × 10²¹ V/m² where it is small.", "Where the asymmetry is near 1, Vzz's sign and axis say little.", "The remaining notes are on the crystal's structure and ground state.", "An estimate puts this formula's other structure higher. It rests on a stored DFT result in ABINIT's r²SCAN, shifted by a fit to the scale of our DFT code's r²SCAN. Only the shift depends on a structure that a learned potential relaxed."]}, "run_times": {"this_property": ["Our DFT code, r²SCAN single point with electric field gradients, 2 runs (7 atoms): 10 s (1,728 k-points) and 33 s (3,520 k-points) on 16 vCPUs (Intel Xeon)."]}}